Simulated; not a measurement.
{"formula": "Ba2CaTc2N6", "space_group": "C2/m", "property": "band gap", "method": {"name": "HSE06, without phonons or spin–orbit coupling, but for the values that name the coupling", "program": "dft", "known_error": "In our tests on 150 semiconductors to which it gave 1 to 4 eV, HSE06 missed the measured gap by 0.3 eV on average, and was up to about 1 eV too narrow in ionic ones."}, "notes": ["HSE06's band edges were sought on its k-mesh, at points where the ground state's bands lie at or near their edges, and where its own levels pointed to a narrower gap. So a place that symmetry doesn't fix is usually taken from those bands, and is only rough.", "Coordinates of k are in the reciprocal axes of the conventional cell."], "values": {"band_gap_eV": 2.69, "gap_type": "indirect", "valence_top_at": "near k = (0.25, 0, 0)", "conduction_bottom_at": "near k = (0, 0.56, 0)", "least_direct_gap_eV": 2.86, "least_direct_gap_at": "zone-boundary point k = (0.5, 0.5, 0)", "band_gap_with_spin_orbit_eV": 2.69}, "structure": {"cell": {"a": 10.717, "b": 6.135, "c": 7.19, "beta": 121.87}, "sites": [["Ba", "4i", 0.2125, 0, 0.6974], ["Ca", "2a", 0, 0, 0], ["Tc", "4i", 0.4639, 0, 0.2947], ["N", "4i", 0.2711, 0, 0.1402], ["N", "8j", 0.0505, 0.2617, 0.2827]], "relaxed_in": "r²SCAN", "starting_structure": "a calculated one from the Alexandria database"}, "ground_state": {"method": "r²SCAN", "program": "dft", "energy_above_hull_meV_per_atom": 0, "band_gap_eV": 1.82, "magnetic_order": "none"}, "notes_on_the_results": {"notes": ["Spin–orbit coupling doesn't change the gap in r²SCAN on this structure, and so is taken not to change HSE06's."]}, "run_times": {"this_property": ["HSE06 single point with band energies (11 atoms, 48 k-points, bands at 8 k-points): 15 s on 16 vCPUs (Intel Xeon).", "r²SCAN+SOC single point with band energies (11 atoms, 48 k-points, with a search for the band edges over many further k-points): 11 s on 16 vCPUs (Intel Xeon).", "Together these used 6.9 vCPU-minutes.", "Of these, the runs added for a study of the band edges with spin–orbit coupling (methods run: r²SCAN+SOC) used 2.9 vCPU-minutes.", "A calculation may also rest on runs that weren't added for it."]}}